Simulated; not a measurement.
{"step": "Ru(EtCp)(dmpd)* + O* → Ru(dmpd)* + cyclo[C(CH2CH3)(O)CHCHCHCH]*", "covered_by": "O*, 8 in the cell, or 5.0 a nm²", "abbreviations": {"dmpd": "2,4-dimethylpentadienyl, C7H11", "EtCp": "ethylcyclopentadienyl, C7H9"}, "face": "Ru(0001)", "about": "Part of a network of reactions for the thermal atomic layer deposition of Ru on itself. The slab was cut from the crystal at rev-vdW-DF2's lattice (a = 2.711, c = 4.276 Å), and is 6.4 Å thick, with its lowest 50% of atoms held. In rev-vdW-DF2's tests of this slab with Cl, CO and an adatom, a finer k-mesh than the energies' moved an energy of adsorption by up to 0.01 eV (0.5%), a wider cell (where the site was the same) by 0.01 eV (0.6%), and more held layers by 0.07 eV (3.3%), where the percentages are of those energies' mean size.", "method": "Plane-wave PAW DFT in our DFT code. rev-vdW-DF2 made the structures and vibrations, from starts that learned potentials proposed, and r²SCAN+rVV10, optB88-vdW and RPBE are single points on those structures. optB88-vdW is close kin to rev-vdW-DF2, so their agreement shows little. RPBE has no dispersion, so it binds large fragments too weakly, to the slab and to each other. A star marks what is adsorbed. Energies are electronic, with no zero-point energy unless they say so. PET-MAD ran with D3 dispersion. The slab is Ru100, with its lowest 50 atoms held, in a cell of 1.59 nm² by 27.5 Å, with a dipole correction. Its k-mesh is 2×2 shifted for structures and 3×3 shifted for energies, which are extrapolated from a Gaussian smearing of 0.2 eV. Each energy had a search for lower electronic states. rev-vdW-DF2's also tested for a magnet, and the other methods have spin only where it found one. In a bond or a structure the slab's atoms are marked (s) and the layer's (l), and z is from the slab's highest atom under the layer alone. Atoms count as bonded within 1.22 times the sum of their covalent radii plus 0.1 Å, and hollows of different stacking aren't told apart. Wavenumbers are with the slab held still, so by the reduced mass the stretch of a bond to one of its atoms is too low, by up to about half where that atom is much the lighter. The layer is held still too, so the stretch of a heavy atom's bond to one of its light atoms can be several times too low. The layer's copies are spectators, and whatever the equation names is added to them. Every structure has that same count, which stay whole on the slab but are arranged anew, and its energy is taken against the layer alone, as its own search arranged it, which needn't be the lowest way. What is added can squeeze the spectators into the rest of a small cell, which can cost more than on a wide face at this coverage. Only a metal atom that is added, bare or in a complex, may bond to spectators, and not if one of its ligands is their like. Any other bond to one counts as another species, and so as another step. Whether such a layer would form, or last at a process's temperature, isn't tested here. Each reactant and product is at its lowest found, in a cell of its own with the whole layer. But Ru(EtCp)(dmpd)* was sought by landing the free molecule, so a lower form may lie behind a barrier. A path may pass through such a form, and the values still count from the given one.", "the_layer_alone_in_rev-vdW-DF2": {"copies_by_their_bonds": {"O to 3 Ru": 8}}, "search": "The learned potential PET-MAD began 64 scans, and refined the lowest. DFT tried 2 of its lowest paths, and a lower one may exist. Moves between sites, of the spectators too, are taken to be faster than the step.", "known_errors": ["Against 15 barriers of small molecules on Ru, Rh, Ir and NiAl, derived from measurements (three are those of functionals that match molecular beams, one of them RPBE), the mean absolute error was 0.41 eV (46% of the mean size) in rev-vdW-DF2, 0.50 (55%) in r²SCAN+rVV10, 0.35 (39%) in optB88-vdW and 0.16 (18%) in RPBE. On average rev-vdW-DF2 put the 7 from the gas 0.56 eV (77%) too low, the 5 splittings on the surface 0.29 eV (31%) too low and the 3 recombinations 0.28 eV (22%) too high. In rev-vdW-DF2, 29 differences between them of over 0.2 eV (0.87 on average) were 58% off, and 86% had the right sign. So rev-vdW-DF2 missed our pass mark (0.2 eV and 25%, with differences under 50% off and 85% right in sign). RPBE met it. Trends between faces are barely tested. No measured case had a halogen, a precursor or a large ligand, or was on Mo or a silicide.", "In all 26 whole reactions that were checked against tabulated enthalpies (of metal halides, carbonyls and RuO₄), all four methods put the way from the gaseous precursor to the film too far uphill, by a mean 1.6 to 1.9 eV a molecule (47% to 57% of the mean size). Their spread doesn't show this error, and how it's shared among the steps is unknown.", "That check is of clean faces. Among spectators only two values were checked, water's binding among O on Ru and CO's barrier to burning among O on Rh (with 0.44 of a layer, against the measured 0.5), and the mean absolute error was 0.18 eV (20% of the mean size) in rev-vdW-DF2, 0.33 (37%) in r²SCAN+rVV10, 0.18 (21%) in optB88-vdW and 0.27 (30%) in RPBE. These are too few for a pass.", "A lower arrangement may exist. A fragment that is no step's reactant has seldom had such a start.", "Of 161 random states and tops on covered faces, a search twice as long from another seed found one lower by over 0.1 eV for 29 (18%), by 1.12 eV at most, and only a higher one for 25. It found one for 1 of the 2 that had none.", "In 14 random cases with no spin in the narrower cells, VASP's r²SCAN+rVV10 gave the saddles' heights over their two ends within 0.008 eV of this program's on average (1.0% of their mean size), and 0.04 eV at worst."], "outcome": "The top is a saddle that was converged on DFT's forces, with a negative curvature along its mode. DFT relaxations from its two sides gave the structures before and after it. Those could stop at 0.05 eV/Å, so either may be a shelf and no true minimum. It's the highest point of a path of several stages, not all of which DFT followed. The reactants are still whole on both sides of this saddle, so it only changes how they're bound. ", "top_above_the_reactants_eV": {"covered": {"rev-vdW-DF2": 2.0, "r²SCAN+rVV10": 2.09, "optB88-vdW": 1.89, "RPBE": 1.92, "range": "0.20 eV, 10% of their mean size (0.20 eV without RPBE)"}}, "rates": {"about": "By transition-state theory, at kT/h over the highest in free energy of the top and the two sides, with no tunnelling, diffusion or count of equivalent paths. Where two fragments meet, a constant is per site, and is to be multiplied by both coverages. The adsorbate's atoms vibrate harmonically on a rigid slab, with imaginary modes and those under 50 cm⁻¹ raised to that, which understates the entropy of what is loosely bound. They leave out the layer's own vibrations and the entropy of its arrangements. The products apart have no energy here, so no rise to them is counted.", "°C": [200, 300, 400], "forward": {"rev-vdW-DF2_zero_point_change_to_the_top_eV": -0.04, "rev-vdW-DF2_prefactor_over_the_top_at_300_°C_per_s": "7.4e+12", "log10_rate_constant_per_s": {"rev-vdW-DF2": [-8.0, -4.3, -1.7], "r²SCAN+rVV10": [-9.0, -5.1, -2.4], "optB88-vdW": [-6.8, -3.3, -0.9], "RPBE": [-7.2, -3.6, -1.2], "range": [2.2, 1.8, 1.5], "range_without_RPBE": [2.2, 1.8, 1.5]}}}, "in_rev-vdW-DF2": {"apart": {"Ru(EtCp)(dmpd)*": "H to 1 Ru (×2)", "O*": "O to 3 Ru"}, "along_the_path": {"before": {"eV_against_the_top_on_the_structures_mesh": -1.65, "parting_Ru1–C34_Å": 2.19, "forming_C27–O36_Å": 2.88, "bonded": "C to 1 Ru; O to 3 Ru"}, "top": {"eV_against_the_top_on_the_structures_mesh": 0.0, "parting_Ru1–C34_Å": 2.23, "forming_C27–O36_Å": 2.93, "bonded": "C to 1 Ru; O to 3 Ru"}, "after": {"eV_against_the_top_on_the_structures_mesh": -0.72, "parting_Ru1–C34_Å": 2.35, "forming_C27–O36_Å": 2.85, "bonded": "C to 1 Ru; O to 3 Ru; Ru to a spectator's O"}}, "at_the_top": {"bonds_to_the_slab_Å": {"C32–Ru(s)": [2.27], "O36–Ru(s)": [1.99, 2.01, 2.02]}, "own_bonds_Å": {"Ru1–C2": 2.13, "Ru1–C5": 2.14, "C2–C5": 1.43, "C5–C6": 1.51, "Ru1–C10": 2.16, "C5–C10": 1.44, "Ru1–C12": 2.13, "C10–C12": 1.43, "Ru1–C13": 2.08, "C12–C13": 1.44, "C12–C16": 1.5, "C20–C24": 1.53, "C24–C27": 1.49, "C27–C28": 1.45, "C28–C30": 1.38, "Ru1–C32": 2.34, "C30–C32": 1.47, "Ru1–C34": 2.23, "C27–C34": 1.4, "C32–C34": 1.48}, "bader_charge_e": -0.39, "bader_charges_e": {"Ru1": 0.7, "C2": -0.1, "C5": -0.06, "C6": 0.02, "C10": -0.1, "C12": -0.06, "C13": -0.08, "C16": 0.04, "C20": 0.03, "C24": 0.06, "C27": -0.02, "C28": -0.02, "C30": -0.04, "C32": -0.28, "C34": -0.18, "O36": -0.82}, "work_function_eV": {"the_layer_alone": 5.69, "with_it": 4.21}, "wavenumbers_cm-1": "149i 29 32 37 43 58 65 83 95 110 112 145 154 173 184 196 214 228 247 295 306 348 380 392 405 416 421 430 445 483 500 518 528 564 576 591 602 635 725 749 776 787 812 817 843 851 884 897 902 937 961 967 978 981 987 994 997 1005 1014 1044 1046 1050 1067 1174 1176 1200 1233 1240 1266 1316 1342 1344 1348 1357 1365 1367 1400 1412 1415 1418 1429 1432 1444 1446 1450 1468 1474 1495 2689 2898 2907 2917 2934 2938 2963 2993 2997 2997 3003 3005 3016 3027 3046 3072 3090 3094 3116 3145", "to_the_nearest_spectators_Å": ["H35–O(l) 2.25", "H31–O(l) 2.42", "O36–O(l) 2.77"]}}, "notes": ["Some of the clean face's values are from a cell of another width.", "The clean face's top is no saddle.", "The two faces' tops are bound in unlike ways, so their difference includes a change of path."], "run_times": ["a search for a fragment's layers with the learned potential PET-MAD (137 atoms): 3,325 s on 16 vCPUs (AMD EPYC).", "anneals by molecular dynamics, and relaxations with a learned potential, and not DFT (108 atoms): 91 s on one shared H100.", "relaxations with a learned potential, and not DFT (108 atoms): 1 s on one shared H100.", "rev-vdW-DF2 relaxation of a slab in our DFT code, 4 runs (108 atoms): 76 to 169 s each on 16 vCPUs (AMD EPYC).", "rev-vdW-DF2 single point on a slab in our DFT code, with a search for lower electronic states, 4 runs (108 to 144 atoms): 48 to 1,852 s each on 16 vCPUs (AMD EPYC, Intel Xeon).", "a search for a fragment's poses with the learned potential PET-MAD (135 atoms): 786 s on 16 vCPUs (AMD EPYC).", "a search for a step's saddles with the learned potential PET-MAD, 2 runs (136 to 144 atoms): 6,070 to 7,718 s each on 16 vCPUs (AMD EPYC).", "a search for a fragment's poses among spectators with the learned potential PET-MAD (143 atoms): 370 s on 16 vCPUs (AMD EPYC).", "rev-vdW-DF2 search for a saddle and its ends in our DFT code, with the learned potential PET-MAD choosing the steps (144 atoms): 13,068 s on 16 vCPUs (AMD EPYC).", "r²SCAN+rVV10 single point on a slab in our DFT code, with a search for lower electronic states, 2 runs (108 to 144 atoms): 284 to 415 s each on 16 vCPUs (AMD EPYC).", "optB88-vdW single point on a slab in our DFT code, with a search for lower electronic states, 2 runs (108 to 144 atoms): 93 to 327 s each on 16 vCPUs (AMD EPYC, Intel Xeon).", "RPBE single point on a slab in our DFT code, with a search for lower electronic states, 2 runs (108 to 144 atoms): 75 to 118 s each on 16 vCPUs (AMD EPYC).", "rev-vdW-DF2 force constants of an adsorbate by finite differences in our DFT code, 6 runs (144 atoms): 1,476 to 3,703 s each on 16 vCPUs (AMD EPYC, Intel Xeon)."]}